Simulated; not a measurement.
{"formula": "KSb2O4(PO4)", "space_group": "C2/c", "property": "relaxed structure and formation energy", "method": {"name": "r²SCAN", "program": "dft", "known_error": "On oxides and halides in our tests, it missed measured formation enthalpies by 0.07 eV per atom and volumes by 1% on average. Its competing phases and elements may have used any of our builds. Put on one zero, their energies agreed within 0.13 meV per atom in nine of ten, but about one magnetic run in fifty ended in another state."}, "notes": ["A learned potential took the relaxation's first steps, and DFT finished it. No distortion of lower symmetry was looked for, except any that an order of spins or orbitals brings, so the crystal may be unstable against one.", "The values with spin–orbit coupling rest on a further run, with no atom moved. All the others leave it out.", "The hull is built from a list of measured and predicted phases of these elements, in the same method. Most of those were relaxed by a learned potential and then loosely by DFT, which in a few left the potential's cell as it was.", "A label such as Sb1 counts that element's sites, in the structure's order.", "The formation energy is relative to bcc K, rhombohedral Sb, black P (measured enthalpies usually start from red P or else from white P, which lies higher) and O₂ molecules.", "The gap in r²SCAN is typically 20 to 30% too narrow, by our tests."], "values": {"formation_energy_eV_per_atom": -1.927, "energy_above_hull_meV_per_atom": 0, "cohesive_energy_eV_per_atom": 4.6, "band_gap_eV": 3.29, "gap_is_direct": false, "least_direct_gap_eV": 3.35, "density_g_per_cm3": 4.46, "volume_Å3_per_atom": 13.71, "magnetic_order": "none", "formation_energy_with_spin_orbit_eV_per_atom": -1.92, "band_gap_with_spin_orbit_eV": 3.3, "least_direct_gap_with_spin_orbit_eV": 3.36, "dimensions_of_bonding": 3, "is_polar": false, "nearest_neighbours_Å": {"P–O": 1.52, "Sb–O": 1.93, "K–O": 2.8}, "neighbours": {"K": "11 O at 2.80 to 3.57 Å [2 more O at 3.74 to 3.75 Å]", "Sb1 and Sb2": "6 O at 1.93 to 2.07 Å [SbO₆ octahedron, angles 82 to 106°]", "P": "4 O (1 at 1.52, 1 at 1.53 and 2 at 1.54 Å)", "O1, O2 and O3": "1 P at 1.52 to 1.54 Å, 1 Sb at 2.00 to 2.05 Å (P–O–Sb 126 to 153°) and 1 K at 2.98 to 3.29 Å", "O4 and O5": "2 Sb at 1.93 to 1.95 Å (129 to 131° apart) and 1 K at 2.80 to 2.81 Å", "O6": "2 Sb at 1.96 and 2.00 Å (98° apart) and 2 K at 2.88 and 3.33 Å", "O7": "1 P at 1.53 Å, 1 Sb at 2.07 Å (P–O–Sb 132°) and 1 K at 3.47 Å", "O8": "2 Sb at 1.95 and 1.96 Å (131° apart) and 2 K at 2.96 and 3.13 Å"}, "shortest_distances_of_other_pairs_Å": {"Sb–Sb": 3.0, "K–P": 3.86, "K–Sb": 3.95}, "lowest_mixture_of_other_formulas": [{"formula": "KSb5O13", "space_group": "P2_1/m", "share_of_atoms": 0.475, "formation_energy_eV_per_atom": -1.573, "structure_is_from": "the Materials Project"}, {"formula": "KSb(PO4)2", "space_group": "R-3", "share_of_atoms": 0.4, "formation_energy_eV_per_atom": -2.174, "structure_is_from": "the Materials Project"}, {"formula": "K3SbO(PO4)2", "space_group": "P2_12_12_1", "share_of_atoms": 0.125, "formation_energy_eV_per_atom": -2.266, "structure_is_by_analogy": true}], "energy_above_that_mixture_meV_per_atom": -27}, "structure": {"cell": {"a": 12.34, "b": 7.111, "c": 15.079, "beta": 95.82}, "sites": [["K", "8f", 0.0283, 0.1207, 0.3844], ["Sb", "8f", 0.1768, 0.3687, 0.937], ["Sb", "8f", 0.2483, 0.3728, 0.2533], ["P", "8f", 0.1011, 0.3872, 0.6061], ["O", "8f", 0.0149, 0.3672, 0.9381], ["O", "8f", 0.1111, 0.4495, 0.1736], ["O", "8f", 0.1278, 0.199, 0.6538], ["O", "8f", 0.1617, 0.1806, 0.8421], ["O", "8f", 0.166, 0.4222, 0.3548], ["O", "8f", 0.1667, 0.1668, 0.0284], ["O", "8f", 0.1757, 0.4212, 0.5322], ["O", "8f", 0.1843, 0.1218, 0.2473]], "relaxed_in": "r²SCAN", "before_relaxation": {"source": "a calculated one from the Materials Project", "space_group": "Cc", "cell": {"a": 12.527, "b": 7.192, "c": 15.261, "beta": 95.98}, "sites": [["K", "4a", 0, 0.1204, 0], ["K", "4a", 0.0586, 0.1214, 0.2695], ["Sb", "4a", 0.2041, 0.3687, 0.8198], ["Sb", "4a", 0.276, 0.373, 0.1363], ["Sb", "4a", 0.279, 0.1273, 0.6297], ["Sb", "4a", 0.3502, 0.1318, 0.9462], ["P", "4a", 0.1281, 0.387, 0.489], ["P", "4a", 0.4268, 0.1122, 0.2768], ["O", "4a", 0.0126, 0.3649, 0.4457], ["O", "4a", 0.0422, 0.3696, 0.8206], ["O", "4a", 0.1389, 0.4477, 0.0553], ["O", "4a", 0.1545, 0.1997, 0.5371], ["O", "4a", 0.1886, 0.1777, 0.7254], ["O", "4a", 0.1919, 0.4226, 0.2367], ["O", "4a", 0.1934, 0.167, 0.9111], ["O", "4a", 0.2019, 0.4182, 0.4148], ["O", "4a", 0.2106, 0.122, 0.1303], ["O", "4a", 0.3451, 0.3781, 0.6362], ["O", "4a", 0.3533, 0.078, 0.3506], ["O", "4a", 0.3599, 0.0818, 0.5266], ["O", "4a", 0.3604, 0.3354, 0.8556], ["O", "4a", 0.3674, 0.3188, 0.0421], ["O", "4a", 0.3992, 0.3012, 0.2305], ["O", "4a", 0.4171, 0.0491, 0.7082]]}}, "notes_on_the_results": {"notes": ["The crystal's relaxation began in space group Cc with 48 atoms in the primitive cell, and ended within 0.03 Å of the higher symmetry of space group C2/c.", "Through its 6 O, Sb1 shares an edge with 1 Sb, and corners with 2 Sb (Sb–O–Sb 129 to 131°) and 2 P. Through its 6 O, Sb2 shares corners with 4 Sb (Sb–O–Sb 129 to 131°) and 2 P. Through its 4 O, P shares corners with 4 Sb. That count leaves out K.", "No other structure of this formula was found to lie lower.", "The relaxed crystal is itself among the listed phases, one from the Materials Project, and the Materials Project or the COD lists a sample in that entry's space group, which needn't be the relaxed crystal's.", "No moments survive from a start with parallel spins.", "The band gap is indirect, from the zone-boundary point k = (0.5, 0.5, 0) to Γ. The least direct gap lies at Γ. Here k is in the reciprocal axes of the conventional cell."]}, "run_times": {"relaxation_and_ground_state": ["The learned potential PET-MAD, first guess at the structure, which DFT may not use (48 atoms): 28 s on 4 vCPUs (AMD EPYC).", "r²SCAN single point (48 atoms, 16 k-points, spin-polarised): 40 s on 16 vCPUs (Intel Xeon).", "r²SCAN single point (48 atoms, 15 k-points): 31 s on 4 vCPUs (Intel Xeon).", "r²SCAN relaxation, 2 runs (48 atoms): 23 s (72 k-points, 2 steps) and 25 s (16 k-points, 8 steps) on 16 vCPUs (AMD EPYC).", "r²SCAN single point with band energies, 2 runs (48 atoms, 16 k-points): 36 s (bands at 23 k-points) and 73 s (bands at 53 k-points) on 16 vCPUs.", "r²SCAN+SOC single point with band energies (48 atoms, 15 k-points, bands at 10 k-points): 74 s on 16 vCPUs (Intel Xeon).", "Together these used 76 vCPU-minutes."]}}